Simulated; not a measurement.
{"formula": "As2O5", "space_group": "P2_12_12_1", "property": "point defect", "of": {"defect": "Ge on As's site", "site": ["As", "4a", 0.1221, 0.6528, 0.902]}, "method": {"name": "HSE06 supercell at one k-point, with the atoms held where r²SCAN left them after a search in PBEsol, and corrected for its size", "program": "VASP 6.6.1, with our DFT code for the band gap and the permittivities, and pydefect 0.10.1 for the correction", "known_error": "Only two deep acceptors' levels were checked, which were 0.06 and 0.13 eV deeper than measured; it binds localised holes less deeply than our study in r²SCAN, by up to 2 eV in the widest gaps."}, "notes": ["This Ge has no valence electron left to give once the defect's charge is −1, so at +1 the further holes are on the host's atoms. Only the nearest neighbours are listed, so longer bonds may be left out.", "The remaining notes are on the crystal's structure and ground state.", "The gap in r²SCAN is typically 20 to 30% too narrow, by our tests."], "caution": "Some of these results are doubtful; see the notes after them.", "structure": {"cell": {"a": 4.643, "b": 8.49, "c": 8.692}, "sites": [["As", "4a", 0.1156, 0.0326, 0.284], ["As", "4a", 0.1221, 0.6528, 0.902], ["O", "4a", 0.0492, 0.0049, 0.4748], ["O", "4a", 0.0965, 0.3161, 0.5408], ["O", "4a", 0.1392, 0.1088, 0.7538], ["O", "4a", 0.1755, 0.52, 0.3306], ["O", "4a", 0.2109, 0.2233, 0.2525]], "relaxed_in": "r²SCAN", "starting_structure": "a measured one from the Crystallography Open Database"}, "values": {"host_band_gap_eV": 3.77, "stable_charges": [1, 0, -1], "transition_levels": [{"charges": "+1/0", "above_valence_band_eV": 0.67, "below_conduction_band_eV": 3.1}, {"charges": "0/-1", "above_valence_band_eV": 1.1, "below_conduction_band_eV": 2.67}]}, "ground_state": {"method": "r²SCAN", "program": "our DFT code", "energy_above_hull_meV_per_atom": 0, "magnetic_order": "none"}, "notes_on_the_results": {"notes": ["Charges from +1 to −1 were calculated, in a supercell of 84 atoms whose images lie 9.7 Å apart. There, at one mean-value k-point, away from Γ, VASP relaxed ten defect structures with PBEsol, and then, with r²SCAN, the best at each charge that the defect held. A relaxation stops, often at its first step in the second functional, once it is predicted to gain under 4 meV more in the first or 8 meV in the second, and that gain is counted. One that runs out of steps may have up to 50 meV left. The size correction (after Kumagai and Oba) uses a static permittivity of 7.9 to 10.5 by axis. Of two sites it is on the one that is lowest at a charge of −1, by 0.30 eV in PBEsol. Its other charges were started only there, and on another site its levels may differ.", "VASP then ran HSE06 on four of the defect's structures and on the perfect cell, with the atoms held. Those are the states that were stable in r²SCAN or might become so, and the hybrid hasn't tested any other charge. The valence-band top is the perfect cell's highest level, moved by r²SCAN's step from its k-point to the true top, and the gap of 3.8 eV is HSE06's by our DFT code.", "As the Fermi level rises through the gap, the defect's charge goes from +1 to 0, then −1. (+1/0) lies 0.67 eV above the valence-band top and 3.10 eV below the conduction-band bottom. (0/−1) lies 1.10 eV above the valence-band top and 2.67 eV below the conduction-band bottom.", "Counting from the valence-band top, the study from r²SCAN's energies, in the same gap, has (+1/0) unsettled at 0.20 eV; (0/−1) at 1.54 eV. That study's energy at a charge of 0 isn't plain r²SCAN's, whose self-interaction tends to spread a carrier. The trapped hole's energy is taken from its orbital, as calculated in the same structure without that carrier.", "At a charge of −1, it has 6 O at 1.85 to 1.89 Å, where As had 6 O at 1.79 to 1.86 Å. At a charge of 0, with one unpaired electron and 74% of the atoms' spin on one O, it has 6 O at 1.83 to 1.99 Å, where As had 6 O at 1.79 to 1.86 Å. At a charge of +1, it has 6 O at 1.79 to 1.95 Å, where As had 6 O at 1.79 to 1.86 Å, and lies 0.3 Å off the site, and one O atom has moved 0.8 Å off its site, and two O have formed a bond of 1.53 Å.", "At a charge of 0, HSE06 leaves a force of 0.7 eV/Å, net of any in the perfect cell, on an atom, so that state might gain up to some tenths of an eV by relaxing. With self-interaction taken out, the study in r²SCAN traps a hole 1.54 eV from the valence-band top, at a charge of 0. Methods can differ by half an eV or more on such a carrier, even on one structure.", "In the study in r²SCAN, the last hole at a charge of +1 is bound hardly more deeply, if at all, than one that traps itself in the perfect crystal, which gains 0.84 eV with its self-interaction avoided. So it may belong or pass to the host, and that charge may not be stable. HSE06 often makes so wide a gap too narrow, by a few tenths of an eV or, in the widest, by over 2 eV, so levels may lie further from one edge or both than is given, and one just inside the true gap may be missed."]}, "run_times": {"this_property": ["Our DFT code, r²SCAN single point (28 atoms, 45 k-points): 20 s on 4 vCPUs (Intel Xeon).", "Our DFT code, HSE06 single point (28 atoms, 45 k-points): 86 s on 16 vCPUs (AMD EPYC).", "Our DFT code, r²SCAN single point with band energies (28 atoms, 72 k-points, bands at 4 k-points): 37 s on 4 vCPUs (Intel Xeon).", "Our DFT code, r²SCAN DFPT Γ-point phonons, permittivity and Born charges with their ground state (28 atoms, 54 k-points, further k-points of its own for the field's response): 2.8 min on 16 vCPUs (AMD EPYC).", "pydefect, finite-size charge corrections, 19 runs: 2 to 4 s each on 4 vCPUs (AMD EPYC), summing to 49 s.", "Its runs, timed or not, include those on the perfect crystal, and the semilocal search for the defect's structures."]}}